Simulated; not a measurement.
{"formula": "Na3Ag3CuCl8", "space_group": "C2/m", "property": "Bader charges", "method": {"name": "r²SCAN+U (U = 3 eV on Cu), with Bader's analysis of the density", "program": "our DFT code", "known_error": "In our tests on over 100 crystals, our DFT code's and VASP's mean charges of an element differed by 0.01 e in the median, and by about 0.3 e at most, in perchlorates, where our DFT code's match a calculation with all the electrons."}, "notes": ["Sites are numbered by element in the order of the structure's list, and are given only where an element's atoms differ by 0.05 e or more.", "A Bader charge is not an oxidation state: in a salt it's usually smaller, and in an alloy it also counts how the atoms share the space.", "Our own script averages the atoms' charges, and gives any maximum of the density on a bond between two like atoms of a non-metal or metalloid to those atoms.", "The remaining notes are on the crystal's structure and ground state.", "In our tests on five chlorides and bromides, the gap in r²SCAN with a U was up to 1.5 eV too narrow.", "r²SCAN+U can choose the wrong magnetic order, or give one to a crystal that really has none.", "Where Cu is beyond divalent, the gap and the moments can be false: r²SCAN with a U gave both to LaCuO₃, whose films are paramagnetic metals (Wang et al., arXiv:2504.07369, 2025)."], "structure": {"cell": {"a": 13.576, "b": 7.829, "c": 7.709, "beta": 123.94}, "sites": [["Na", "2a", 0, 0, 0], ["Na", "4f", 0.25, 0.25, 0.5], ["Ag", "2d", 0, 0.5, 0.5], ["Ag", "4e", 0.25, 0.25, 0], ["Cu", "2b", 0, 0.5, 0], ["Cl", "4i", 0.2459, 0, 0.7551], ["Cl", "4i", 0.2489, 0, 0.2506], ["Cl", "8j", 0.0021, 0.2894, 0.2163]], "relaxed_in": "r²SCAN+U (U = 3 eV on Cu)", "starting_structure": "a calculated one from the Alexandria database"}, "values": {"mean_charges_e": {"Na": 0.88, "Ag": 0.62, "Cu": 1.03, "Cl": -0.69}, "charges_of_unlike_sites_e": {"Cl1": -0.73, "Cl2": -0.75, "Cl3": -0.65}, "mean_basin_volumes_Å3": {"Na": 9.2, "Ag": 19.9, "Cu": 11.1, "Cl": 29.4}}, "ground_state": {"method": "r²SCAN+U", "program": "our DFT code", "energy_above_hull_meV_per_atom": 21, "magnetic_order": "antiferromagnetic"}, "notes_on_the_results": {"notes": ["The remaining notes are on the crystal's structure and ground state.", "The spins lie 7.7 Å or more apart and hardly couple, so they would be paramagnetic at all but the lowest temperatures."]}, "run_times": {"this_property": ["Our DFT code, r²SCAN+U single point with Bader charges (30 atoms, 64 k-points, spin-polarised): 5.2 min on 16 vCPUs (Intel Xeon)."]}}